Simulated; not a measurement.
{"formula": "Mg3IrAl3Ge2", "space_group": "P-62m", "property": "orbital make-up of the electronic states", "method": {"name": "r²SCAN, with Löwdin's projections of the states", "program": "our DFT code", "known_error": "In our tests on 61 crystals, our DFT code and VASP agreed within 0.05 eV on a centre and 1 point on a share nine times in ten, but another choice of orbitals often changes a share by 10 to 60% of itself, and typically moves a centre by 0.1 eV, or by 0.3 for an early metal's d and 0.7 for a metal's p."}, "notes": ["Our DFT code projects the states on free atoms' orbitals, made orthogonal by Löwdin's method, and our own script averages over energy, so counts and shares are approximate.", "A shell's centre is the mean energy of the middle 80% of its filled states, over all its element's atoms, and its marks are the means around their 10% and 90% points. Its count includes its share of the bonds, so a formally empty shell has one too.", "Energies are from the Fermi level, and states are counted down to −12 eV, or −17 for Al 3p, Ge 4s and Ge 4p. A shell may have gaps between its marks, so its centre is a mean and needn't be a level. Weight in a distant band can pull a mark far out, and the centre too.", "Densities of states are of both spins, and are converged to about 5%, except beside narrow peaks and in dips. Those at the Fermi level are averaged over about 0.1 eV, so beside a steep edge they take in its tail.", "The rest of the states lies in shells that aren't named, such as most elements' outer s, or in no orbital, as between the atoms. Most metals' empty p shells aren't projected on, so their neighbours' counts and shares take in part of that weight.", "These states are calculated without spin–orbit coupling, which would split Ir 5d."], "values": {"filled_shells": {"Ir 5d": {"electrons_per_atom": 8.4, "centre_eV": -2.89, "lower_mark_eV": -4.7, "upper_mark_eV": -1.4}, "Al 3p": {"electrons_per_atom": 2.4, "centre_eV": -3.96, "lower_mark_eV": -8.9, "upper_mark_eV": -0.7}, "Ge 4s": {"electrons_per_atom": 1.5, "centre_eV": -8.51, "lower_mark_eV": -10.5, "upper_mark_eV": -3.4}, "Ge 4p": {"electrons_per_atom": 3.7, "centre_eV": -2.79, "lower_mark_eV": -6.0, "upper_mark_eV": -0.5}}, "states_at_the_fermi_level_per_eV_per_atom": 0.43, "mean_states_per_eV_per_atom_in_ranges_from_the_fermi_level": {"−1.5 to 0 eV": 0.42, "−0.3 to 0 eV": 0.43, "0 to 0.3 eV": 0.32, "0 to 1.5 eV": 0.16}, "shares_at_the_fermi_level_percent": {"Ge 4p": 40, "Al 3p": 31, "Ir 5d": 7, "Ge 4s": 1, "the rest": 21}, "states_at_the_fermi_level_per_eV_per_atom_of_its_element": {"Ir 5d": 0.25, "Al 3p": 0.4, "Ge 4s": 0.028, "Ge 4p": 0.77}}, "structure": {"cell": {"a": 6.751, "c": 3.968}, "sites": [["Mg", "3f", 0.4004, 0, 0], ["Ir", "1a", 0, 0, 0], ["Al", "3g", 0.7595, 0, 0.5], ["Ge", "2d", "1/3", "2/3", 0.5]], "relaxed_in": "r²SCAN", "starting_structure": "a calculated one from the Alexandria database"}, "ground_state": {"method": "r²SCAN", "program": "our DFT code", "energy_above_hull_meV_per_atom": 70, "magnetic_order": "none"}, "notes_on_the_results": {"notes": ["Within 1.5 eV of the Fermi level the density of states, per eV and atom and averaged over about 0.1 eV, is highest (0.53) at −1.25 eV. Within 1.5 eV of the Fermi level it is lowest (0.069) at +1.15 eV."]}, "run_times": {"this_property": ["Our DFT code, r²SCAN single point with density of states (9 atoms, 324 k-points, 2,057-point k-mesh for the density of states): 49 s on 4 vCPUs (AMD EPYC)."]}}